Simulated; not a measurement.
{"formula": "UO2(IO3)2", "space_group": "P2_1/c", "property": "band gap", "method": {"name": "HSE06, without phonons or spin–orbit coupling, but for the values that name the coupling", "program": "dft"}, "notes": ["The change that spin–orbit coupling makes to the gap is from HSE06 made self-consistent with it.", "Coordinates of k are in the reciprocal axes of the conventional cell."], "values": {"band_gap_eV": 4.21, "gap_type": "indirect", "valence_top_at": "Γ", "conduction_bottom_at": "zone-boundary point k = (0.5, 0.5, −0.5)", "least_direct_gap_eV": 4.27, "least_direct_gap_at": "Γ", "band_gap_with_spin_orbit_eV": 3.89, "least_direct_gap_with_spin_orbit_eV": 3.98}, "structure": {"cell": {"a": 4.247, "b": 16.581, "c": 5.731, "beta": 117.58}, "sites": [["U", "2a", 0, 0, 0], ["I", "4e", 0.4011, 0.162, 0.7202], ["O", "4e", 0.1635, 0.6306, 0.7439], ["O", "4e", 0.1816, 0.0554, 0.3013], ["O", "4e", 0.4214, 0.0642, 0.8883], ["O", "4e", 0.4443, 0.7261, 0.4964]], "relaxed_in": "r²SCAN", "starting_structure": "a measured one from the Crystallography Open Database"}, "ground_state": {"method": "r²SCAN", "program": "dft", "energy_above_hull_meV_per_atom": 0, "band_gap_eV": 2.61, "band_gap_with_spin_orbit_eV": 2.28, "magnetic_order": "none"}, "notes_on_the_results": {"notes": ["A uranyl group also absorbs light from about 2.5 eV (Skrodzki et al., 2018, Sci. Rep. 8, 11629), by an excitation within the group, which a band gap leaves out."]}, "run_times": {"this_property": ["HSE06 single point with band energies, 2 runs (22 atoms): 60 s (12 k-points, bands at 2 k-points) and 3.4 min (24 k-points, bands at 7 k-points) on 16 vCPUs (AMD EPYC).", "HSE06+SOC single point with band energies (22 atoms, 12 k-points, bands at 2 k-points): 3.7 min on 32 vCPUs (AMD EPYC).", "Together these used 3.2 vCPU-hours."]}}